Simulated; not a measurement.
{"formula": "TiTa4Fe5", "space_group": "P4/mmm", "property": "magnetic ground state among collinear orders", "method": {"name": "r²SCAN", "program": "dft", "known_error": "On metals of V to Ni other than oxides and halides in our tests, it told rightly whether a magnet has a net moment or is an antiferromagnet in 82 of 96, made strong magnets' net moments 14% too large on average, and gave moments to 13 of 22 that have no magnetic order. Its competing phases and elements may have used any of our builds. Put on one zero, their energies agreed within 0.13 meV per atom in nine of ten, but about one magnetic run in fifty ended in another state."}, "notes": ["The moments are spins alone, and a site's is that within a sphere whose radius is about 0.4 of its atom's shortest bond.", "A label such as Ta1 counts that element's sites, in the structure's order.", "The values with spin–orbit coupling rest on a further run, with no atom moved and the spins started along c. All the others leave it out.", "The polarisation is averaged over about 0.1 eV.", "Moments that are too large can reverse the polarisation's sign, as they do in iron.", "r²SCAN puts the magnetic metals Cr, Fe and Co too low in energy beside many of their compounds, so one that has been made can seem unstable, most of all where that element is among its competing phases.", "In our tests r²SCAN made most magnetic metals' net moments too large, a few by over half. A weak moment can be several times too large, and even a large one may not be real."], "caution": "Some of these results are doubtful; see the notes after them.", "values": {"magnetic_order": "ferrimagnetic", "kind_of_order_is_decided_in_this_method": true, "net_moment_μB_per_formula_unit": 3.99, "magnetisation_T": 0.33, "site_moments_μB": {"Ti": -0.67, "Ta1": -0.34, "Ta2": -0.3, "Fe1": 1.57, "Fe2": 1.46, "Fe3": 1.55}, "spin_polarisation_at_fermi_level_percent": 66, "with_spin_orbit": {"sizes_of_spin_moments_μB": {"Ti": 0.68, "Ta": 0.32, "Fe": 1.54}, "net_spin_moment_μB_per_formula_unit": 4.09}, "without_it_on_the_same_k_points": {"sizes_of_spin_moments_μB": {"Ti": 0.67, "Ta": 0.33, "Fe": {"from": 1.47, "to": 1.57}}, "net_spin_moment_μB_per_formula_unit": 4.02}, "list_of_orders": [{"order": "the ground state's order (spins opposed in all of the Fe2–Ti pairs at 2.62 Å, none of the Fe2–Fe2 pairs at 2.99 Å, none of the Fe2–Fe3 pairs at 3.05 Å, none of the Fe1–Fe3 pairs at 3.07 Å and none of the Fe1–Fe2 pairs at 6.12 Å)", "energy_meV_per_magnetic_atom": 0}, {"order": "spins opposed in all of the Fe2–Ti pairs at 2.62 Å, none of the Fe2–Fe2 pairs at 2.99 Å, half of the Fe2–Fe3 pairs at 3.05 Å, half of the Fe1–Fe3 pairs at 3.07 Å and none of the Fe1–Fe2 pairs at 6.12 Å", "energy_meV_per_magnetic_atom": 15.5}, {"order": "spins opposed in all of the Fe2–Fe2 pairs at 2.99 Å, half of the Fe2–Fe3 pairs at 3.05 Å, none of the Fe1–Fe3 pairs at 3.07 Å and half of the Fe1–Fe2 pairs at 6.12 Å (no moment on Ti)", "energy_meV_per_magnetic_atom": 15.8}]}, "structure": {"cell": {"a": 3.046, "c": 15.234}, "sites": [["Ti", "1a", 0, 0, 0], ["Ta", "2g", 0, 0, 0.1965], ["Ta", "2g", 0, 0, 0.3988], ["Fe", "1d", 0.5, 0.5, 0.5], ["Fe", "2h", 0.5, 0.5, 0.0983], ["Fe", "2h", 0.5, 0.5, 0.2983]], "relaxed_in": "r²SCAN", "starting_structure": "a calculated one from the Alexandria database"}, "ground_state": {"method": "r²SCAN", "program": "dft", "energy_above_hull_meV_per_atom": 43}, "notes_on_the_results": {"notes": ["By their coarse meshes of k-points, the list's energies can be several meV off.", "This is the lowest state found from 42 collinear starts. The list's distances and energies, per Fe, are from rougher runs with fewer k-points, on the structure relaxed from parallel spins. Some spins of a parallel start turned over by themselves, so there is no relaxed parallel state to compare with. The list leaves out further states, from +16.3 up."]}}